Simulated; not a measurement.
{"formula": "Ag2AlBSe4", "space_group": "I-4", "property": "large polarons", "method": {"name": "r²SCAN, by Fröhlich's model and Feynman's solution of it, from the band masses, the Born charges and the vibrations at Γ", "program": "dft", "known_error": "In our tests on six simple semiconductors and halides, the electrons' coupling lay within 20% of the value that follows from measurements in five (listed by Devreese, arXiv:cond-mat/0004497) and was half of it in CuCl (whose measured phonon we took from memory), and holes, edges of d or f bands and compounds of Pb, Bi or Po weren't tested."}, "notes": ["Spin–orbit coupling is left out. Where an edge is made of the levels of Se, other than s levels, it can change that carrier's mass severalfold, and the other values change with the mass.", "Masses are in electron masses, at the polar phonons' energy from each band edge, and α is the Fröhlich coupling. The model leaves out short-range forces, which can trap a carrier whatever its α.", "Here k is in the reciprocal vectors of the cell that is given.", "The remaining notes are on the crystal's structure and ground state.", "r²SCAN puts Cu's and Ag's filled d levels too high, so such a compound's gap is typically 0.6 to 1.1 eV too narrow, and can close."], "caution": "Some of these results are doubtful; see the notes after them.", "values": {"electron_frohlich_coupling": null, "electron_polaron_binding_meV": null, "electron_polaron_mass_m_e": null, "hole_frohlich_coupling": null, "hole_polaron_binding_meV": null, "hole_polaron_mass_m_e": null, "mean_longitudinal_polar_phonon_meV": null}, "structure": {"cell": {"a": 5.87, "c": 10.145}, "sites": [["Ag", "2a", 0, 0, 0], ["Ag", "2c", 0, 0.5, 0.25], ["Al", "2b", 0, 0, 0.5], ["B", "2d", 0, 0.5, 0.75], ["Se", "8g", 0.191, 0.2773, 0.635]], "relaxed_in": "r²SCAN", "starting_structure": "a calculated one from the Alexandria database"}, "ground_state": {"method": "r²SCAN", "program": "dft", "energy_above_hull_meV_per_atom": 37, "magnetic_order": "none"}, "notes_on_the_results": {"notes": ["A polar vibration is so soft that the coupling depends on small errors in the forces. The lowest polar one lies at 25 cm⁻¹, and its kinetic energy is 66% Ag and 32% Se. Adding (2.5 meV)² to the square of each vibration's energy changes the coupling by more than our limit of 8%.", "ε∞ is 7.03 and ε₀ is 9.44, and 1/ε∞ − 1/ε₀, as a mean over directions, is 0.0364. The longitudinal polar modes that screen most lie between 13 and 68 meV. One mean stands for them only roughly. Of all this, only ε∞ counts as a value.", "Electrons, at Γ: the conductivity mass is 0.16, and α uses ⟨√m⟩² = 0.16. Summed over the polar modes, α is 0.35, and with a mean phonon of 28 meV the length √(ħ/2mω) is 29.4 Å. The polaron is bound by 9.8 meV, and its mass is 0.17. None of these numbers for the electrons counts as a value, since they rest on that soft vibration.", "Holes, at a point near k = (0.57, 0.02, 0): the conductivity mass is 0.82, and α uses ⟨√m⟩² = 0.84. Summed over the polar modes, α is 0.80, and with a mean phonon of 28 meV the length √(ħ/2mω) is 12.7 Å. The polaron is bound by 22.6 meV, and its mass is 0.95. Another valley at Γ, 0.06 eV further from the gap, is left out. None of these numbers for the holes counts as a value, since they rest on that soft vibration."]}, "run_times": {"this_property": ["r²SCAN DFPT Γ-point phonons, permittivity and Born charges with their ground state (8 atoms, 5×5×5 k-mesh, further k-points of its own for the field's response): 48 s on 16 vCPUs (AMD EPYC).", "r²SCAN single point with band energies, 3 runs (8 atoms, 4×4×4 k-mesh): from 11 s (bands at 3 k-points) to 16 s (bands at 49 k-points) on 4 vCPUs (AMD EPYC), summing to 39 s.", "r²SCAN single point with band energies (8 atoms, 4×4×4 k-mesh, bands at 197 k-points): 17 s on 16 vCPUs (AMD EPYC).", "Together these used 20 vCPU-minutes."]}}